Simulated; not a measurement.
{"material": "amorphous SiO₂/largely crystalline HfO₂ with an oxide layer of 50% Ca and 50% Sc", "family": "dipole layers between amorphous silica and largely crystalline hafnia", "design": {"dopant": "Sc", "codopant": "Ca", "share": 50}, "added_cations_1e14_per_cm2": {"Ca": 3.63, "Sc": 3.63}, "method": "Learned potentials made this structure. NEP89 quenched the two films, and PET-MAD relaxed them, and then, with every mass set to 25 u, melted the middle of the stack at 5000 K, held it at 3200 K for 4.5 ps, cooled it to 1400 K in 9 ps and then to 100 K, and relaxed it. r²SCAN at 500 eV (PAW, Γ point, dipole correction) then relaxed it for up to 12 steps, towards 0.12 eV/Å. Atoms tagged 0 stayed where the potentials put them, and those tagged 2 moved as one body. The undoped stacks' and crystalline oxides' values were calculated beforehand in the DFT code, with the same PAW files. A threshold shift is the vacuum step of a blank, which is the same stack with a layer of HfO₂, less this stack's.", "check_against_measurements": "This method missed its check: for six elements, differences between mean shifts were 0.32 V off, where 0.25 was allowed and predicting no change gives 0.44. That supports a large change's direction, and not its size. The other quantities are unchecked. No measured shift was compared for Ca. Measured with Sc alone, in other stacks: −0.05 V for a whole film of its oxide, with fixed charge taken out (Adachi et al., ECS Transactions 11(4), 157, 2007).", "limits": "There is no silicon channel, gate metal or fixed charge, and the layer was put at the interface by hand. The potentials have no explicit long-range electrostatics. PET-MAD's energies favour large dipoles more than r²SCAN's do, so it probably exaggerates differences between layers. The slab's free faces can set its gap. The melt's height is fixed by an assumed volume for each oxide, which the added thickness mostly repeats.", "note": "This is one small glass. Its step scatters from glass to glass by 0.6 to 1.2 V, depending on the layer, so only the mean of many is a prediction. A state's shares are as the DFT code divides it among the atoms, and another division would give other shares.", "zero_of_the_shifts": "The blank only adds HfO₂ to HfO₂, which should shift nothing, yet its vacuum step lies 0.26 ± 0.05 V from that of the stack with no layer, for an unknown cause. So the zero of these shifts is unsure by about that much, and those from the blank were mostly more negative than the measured ones.", "threshold_shift_of_all_cells_V": {"mean": -0.496, "standard_error": 0.076, "cells": 128, "mean_from_the_stack_with_no_layer": -0.231}, "r2SCAN": {"vacuum_step_hafnia_less_silica_eV": -1.294, "slab_gap_eV": 3.593, "highest_filled_state_shares": {"Si": 0.0, "O": 0.94, "Hf": 0.05, "Ca": 0.01, "Sc": 0.0}, "lowest_empty_state_shares": {"Si": 0.0, "O": 0.39, "Hf": 0.61, "Ca": 0.0, "Sc": 0.0}, "threshold_shift_V": -0.102, "largest_force_left_eV_per_angstrom": 0.052, "dopants": {"Ca": {"effective_coordination_number": 4.29, "oxygen_bond_angstrom": 2.325, "share_of_its_oxygens_on_Si": 0.19, "share_of_its_oxygens_on_Hf": 0.69}, "Sc": {"effective_coordination_number": 4.4, "oxygen_bond_angstrom": 2.022, "share_of_its_oxygens_on_Si": 0.31, "share_of_its_oxygens_on_Hf": 0.69}}, "Si_O_Si_bridges": 44, "oxygens_on_one_Si": 8, "O_O_bonds": 0}, "structure_from_the_learned_potentials": {"cell_angstrom": [10.5, 10.5, 29.0], "elements": "Si O O Si O O O O O O O O O O Si O O O O Si O Si O Si O O O Si O O Si O Si Si O O O O O Si O O Si Si Si Si Si O O O O O O Si Si O O O Si Si Si Si O O O O O O Si Si O O O O Hf O O Hf Hf O O Hf O O O O O Hf Hf O O Hf Hf O O Hf O O O O O Hf O O O Hf Hf Hf O O Hf O O O Hf O O O O O O O O Hf O Hf Hf Hf Hf O O O O O O O O Hf Hf Hf Hf O O O O Ca Ca O O O O O O O O Ca Sc Sc Sc O Ca Sc", "tags": "100111110011010010000000101011011001100100010100000110010011110011111001221221222221111112221121211121212221121212221122112211212111221212221111111111111111111111", "positions_angstrom": [[5.566, 5.531, 10.063], [6.033, 1.217, 6.48], [3.886, 8.082, 8.796], [8.473, 3.008, 15.47], [1.148, 1.488, 12.046], [0.226, 7.036, 11.869], [10.029, 0.635, 10.023], [5.678, 7.011, 10.694], [4.447, 2.524, 8.207], [1.002, 2.716, 5.443], [3.262, 3.062, 12.542], [7.754, 2.871, 11.977], [8.086, 0.843, 8.166], [1.58, 7.981, 9.975], [3.244, 1.565, 8.736], [6.092, 9.52, 8.012], [7.765, 1.939, 14.468], [9.304, 9.105, 8.215], [6.905, 5.936, 6.209], [1.547, 9.244, 6.047], [5.449, 5.414, 8.459], [9.769, 4.477, 8.676], [0.288, 3.91, 7.576], [2.596, 6.413, 6.17], [6.453, 0.766, 12.448], [10.462, 9.365, 5.768], [8.055, 9.499, 10.435], [6.982, 0.121, 7.182], [8.113, 3.014, 17.043], [7.018, 4.914, 10.543], [2.14, 1.703, 6.058], [9.386, 4.898, 11.807], [3.288, 4.604, 12.062], [4.805, 9.402, 8.983], [7.857, 9.764, 6.114], [8.976, 3.447, 9.641], [2.732, 8.217, 12.401], [8.753, 5.523, 7.986], [1.642, 5.239, 5.572], [2.729, 1.739, 11.812], [5.622, 3.816, 6.308], [9.032, 7.354, 6.151], [8.516, 5.862, 6.422], [7.793, 1.546, 12.888], [4.952, 2.414, 6.656], [10.429, 0.488, 11.592], [9.152, 8.893, 6.58], [4.192, 6.049, 6.151], [2.104, 0.169, 5.506], [2.278, 7.878, 5.465], [9.487, 4.816, 5.561], [1.734, 4.912, 11.691], [0.464, 9.501, 11.891], [5.515, 5.344, 6.823], [2.284, 7.912, 8.547], [5.228, 9.786, 10.509], [2.138, 6.531, 7.725], [2.01, 1.713, 7.694], [8.816, 10.274, 9.273], [1.38, 8.211, 11.567], [0.313, 5.522, 11.275], [8.264, 4.0, 11.002], [3.814, 0.082, 8.574], [1.738, 9.137, 7.651], [0.176, 5.412, 9.673], [9.191, 0.783, 12.608], [4.285, 4.798, 10.775], [2.873, 1.949, 10.226], [5.22, 10.34, 12.007], [0.465, 4.179, 5.986], [3.65, 2.209, 5.709], [3.868, 5.541, 13.244], [7.228, 10.067, 23.49], [1.98, 3.056, 23.508], [7.256, 8.168, 19.405], [1.981, 10.061, 23.496], [4.424, 6.553, 23.557], [2.213, 8.161, 19.432], [5.853, 3.056, 22.016], [9.668, 3.06, 23.554], [7.228, 3.064, 23.484], [0.608, 10.062, 22.024], [9.67, 6.564, 23.548], [5.975, 6.598, 19.9], [6.252, 8.182, 17.675], [0.998, 1.496, 17.757], [0.211, 4.789, 17.799], [2.074, 4.899, 19.218], [7.024, 4.717, 19.445], [1.98, 6.564, 23.506], [4.424, 3.051, 23.552], [0.61, 3.063, 22.033], [9.984, 6.837, 18.193], [8.316, 6.243, 19.061], [9.993, 4.811, 21.738], [5.058, 10.009, 17.58], [2.017, 8.309, 21.544], [1.222, 10.064, 19.814], [6.35, 10.02, 19.814], [6.239, 1.129, 17.689], [7.265, 8.311, 21.539], [4.686, 6.595, 17.979], [9.991, 8.312, 21.732], [9.089, 0.977, 18.769], [2.02, 4.814, 21.551], [8.523, 8.312, 23.121], [3.272, 1.304, 23.129], [7.225, 1.435, 19.367], [0.756, 6.581, 19.849], [7.266, 4.819, 21.535], [2.233, 1.526, 19.41], [4.423, 10.054, 23.554], [3.324, 6.417, 19.72], [9.67, 10.062, 23.547], [8.52, 1.311, 23.118], [7.263, 1.312, 21.532], [1.787, 10.427, 14.482], [9.058, 8.635, 18.732], [9.992, 1.315, 21.734], [4.737, 1.305, 21.733], [3.194, 3.282, 19.085], [0.743, 3.094, 19.864], [4.742, 4.808, 21.741], [3.272, 8.303, 23.13], [5.969, 2.974, 19.92], [3.203, 5.527, 15.355], [8.52, 4.811, 23.121], [3.439, 9.43, 14.282], [5.854, 10.057, 22.022], [8.47, 3.295, 19.566], [3.399, 3.646, 15.678], [0.988, 8.232, 17.797], [2.016, 1.316, 21.544], [4.74, 8.305, 21.739], [8.408, 4.527, 14.923], [7.23, 6.563, 23.5], [9.488, 6.774, 16.249], [0.611, 6.562, 22.029], [5.859, 6.558, 22.027], [3.275, 4.805, 23.134], [9.87, 2.844, 18.242], [4.977, 6.382, 15.958], [3.683, 0.709, 18.426], [6.857, 6.94, 13.234], [2.854, 5.702, 17.442], [7.164, 6.413, 15.37], [0.73, 8.21, 15.39], [1.246, 5.8, 14.806], [5.164, 9.127, 13.069], [4.532, 10.218, 15.739], [2.913, 7.839, 15.157], [5.778, 4.861, 17.939], [10.141, 2.79, 15.623], [3.801, 8.522, 18.332], [10.242, 10.189, 16.182], [4.659, 2.897, 17.362], [5.07, 7.142, 12.622], [10.314, 4.996, 15.678], [10.364, 10.064, 18.135], [3.751, 0.56, 12.324], [7.982, 7.508, 11.353], [0.878, 1.134, 15.681]]}, "structure_after_r2SCAN": {"cell_angstrom": [10.5, 10.5, 29.0], "elements": "Si O O Si O O O O O O O O O O Si O O O O Si O Si O Si O O O Si O O Si O Si Si O O O O O Si O O Si Si Si Si Si O O O O O O Si Si O O O Si Si Si Si O O O O O O Si Si O O O O Hf O O Hf Hf O O Hf O O O O O Hf Hf O O Hf Hf O O Hf O O O O O Hf O O O Hf Hf Hf O O Hf O O O Hf O O O O O O O O Hf O Hf Hf Hf Hf O O O O O O O O Hf Hf Hf Hf O O O O Ca Ca O O O O O O O O Ca Sc Sc Sc O Ca Sc", "tags": "100111110011010010000000101011011001100100010100000110010011110011111001221221222221111112221121211121212221121212221122112211212111221212221111111111111111111111", "positions_angstrom": [[5.552, 5.47, 10.065], [6.033, 1.217, 6.48], [3.886, 8.082, 8.796], [8.114, 2.947, 15.356], [1.064, 1.412, 12.048], [0.165, 6.921, 11.872], [9.987, 0.61, 10.04], [5.631, 6.95, 10.686], [4.447, 2.524, 8.207], [1.002, 2.716, 5.443], [3.243, 2.956, 12.519], [7.675, 2.687, 11.814], [8.086, 0.843, 8.166], [1.525, 7.939, 9.949], [3.244, 1.565, 8.736], [6.092, 9.52, 8.012], [7.503, 1.837, 14.352], [9.304, 9.105, 8.215], [6.905, 5.936, 6.209], [1.547, 9.244, 6.047], [5.449, 5.414, 8.459], [9.769, 4.477, 8.676], [0.288, 3.91, 7.576], [2.596, 6.413, 6.17], [6.337, 0.618, 12.394], [10.462, 9.365, 5.768], [8.009, 9.485, 10.412], [6.982, 0.121, 7.182], [7.674, 2.965, 16.9], [7.0, 4.855, 10.552], [2.14, 1.703, 6.058], [9.373, 4.698, 11.822], [3.241, 4.491, 12.027], [4.805, 9.402, 8.983], [7.857, 9.764, 6.114], [8.95, 3.408, 9.572], [2.634, 8.105, 12.363], [8.753, 5.523, 7.986], [1.642, 5.239, 5.572], [2.64, 1.662, 11.793], [5.622, 3.816, 6.308], [9.032, 7.354, 6.151], [8.516, 5.862, 6.422], [7.664, 1.416, 12.799], [4.952, 2.414, 6.656], [10.348, 0.403, 11.608], [9.152, 8.893, 6.58], [4.192, 6.049, 6.151], [2.104, 0.169, 5.506], [2.278, 7.878, 5.465], [9.487, 4.816, 5.561], [1.69, 4.767, 11.639], [0.353, 9.397, 11.864], [5.515, 5.344, 6.823], [2.284, 7.912, 8.547], [5.165, 9.675, 10.537], [2.138, 6.531, 7.725], [2.01, 1.713, 7.694], [8.789, 10.26, 9.267], [1.278, 8.114, 11.535], [0.261, 5.402, 11.301], [8.231, 3.888, 10.952], [3.814, 0.082, 8.574], [1.738, 9.137, 7.651], [0.135, 5.39, 9.698], [9.103, 0.675, 12.634], [4.272, 4.72, 10.771], [2.805, 1.911, 10.215], [5.069, 10.216, 12.038], [0.465, 4.179, 5.986], [3.65, 2.209, 5.709], [3.722, 5.454, 13.224], [6.7, 9.922, 23.392], [1.452, 2.911, 23.409], [6.784, 8.013, 19.312], [1.452, 9.915, 23.397], [3.895, 6.408, 23.458], [1.712, 8.023, 19.343], [5.324, 2.911, 21.918], [9.139, 2.915, 23.455], [6.699, 2.918, 23.385], [0.079, 9.916, 21.925], [9.141, 6.418, 23.449], [5.476, 6.461, 19.807], [5.786, 8.054, 17.599], [0.521, 1.339, 17.642], [-0.227, 4.67, 17.694], [1.574, 4.761, 19.1], [6.517, 4.576, 19.348], [1.452, 6.418, 23.408], [3.895, 2.906, 23.453], [0.081, 2.917, 21.934], [9.506, 6.696, 18.084], [7.778, 6.097, 18.836], [9.464, 4.666, 21.64], [4.621, 9.886, 17.585], [1.488, 8.163, 21.446], [0.698, 9.924, 19.713], [5.853, 9.874, 19.699], [5.768, 1.04, 17.627], [6.736, 8.165, 21.44], [4.21, 6.474, 17.901], [9.462, 8.167, 21.634], [8.598, 0.855, 18.62], [1.491, 4.668, 21.452], [7.994, 8.166, 23.022], [2.744, 1.158, 23.031], [6.755, 1.31, 19.292], [0.24, 6.44, 19.754], [6.738, 4.673, 21.436], [1.722, 1.384, 19.315], [3.895, 9.908, 23.456], [2.809, 6.274, 19.626], [9.141, 9.916, 23.448], [7.991, 1.166, 23.019], [6.735, 1.166, 21.434], [1.496, 10.299, 14.46], [8.591, 8.489, 18.661], [9.463, 1.169, 21.635], [4.208, 1.159, 21.634], [2.674, 3.142, 18.988], [0.226, 2.949, 19.758], [4.213, 4.662, 21.643], [2.744, 8.158, 23.031], [5.473, 2.832, 19.832], [2.835, 5.412, 15.256], [7.991, 4.666, 23.023], [3.141, 9.288, 14.258], [5.325, 9.912, 21.923], [7.972, 3.163, 19.43], [2.951, 3.528, 15.567], [0.517, 8.092, 17.697], [1.488, 1.171, 21.446], [4.211, 8.16, 21.64], [8.067, 4.444, 14.767], [6.701, 6.417, 23.402], [9.11, 6.658, 16.126], [0.082, 6.416, 21.931], [5.33, 6.412, 21.928], [2.747, 4.659, 23.036], [9.394, 2.715, 18.118], [4.6, 6.247, 15.899], [3.191, 0.576, 18.362], [6.67, 6.9, 13.231], [2.391, 5.586, 17.324], [6.817, 6.313, 15.365], [0.355, 8.093, 15.297], [0.888, 5.688, 14.638], [4.971, 9.033, 13.119], [4.196, 10.076, 15.722], [2.538, 7.719, 15.116], [5.239, 4.699, 17.882], [9.767, 2.706, 15.567], [3.33, 8.397, 18.296], [9.803, 10.04, 16.047], [4.165, 2.748, 17.281], [4.899, 7.065, 12.581], [9.97, 4.892, 15.548], [9.869, 9.925, 18.018], [3.599, 0.437, 12.288], [7.829, 7.516, 11.381], [0.442, 0.985, 15.571]]}, "run_times": ["melt and quench of 2 cells with the learned potential PET-MAD, 64 runs (162 atoms): 2,606 to 8,072 s each on 4 vCPUs (AMD EPYC, Intel Xeon).", "r²SCAN relaxation, 128 runs (162 atoms): 84 to 991 s each on 16 vCPUs (AMD EPYC, Intel Xeon).", "HSE06 single point, 4 runs (162 atoms): 425 to 813 s each on 16 vCPUs (AMD EPYC, Intel Xeon)."]}